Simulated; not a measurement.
{"formula": "BaPd2GeSe4", "space_group": "I-42m", "property": "band gap", "method": {"name": "HSE06, without phonons or spin–orbit coupling", "program": "dft", "known_error": "In our tests HSE06 closed several narrow gaps, of up to 0.3 eV, and an optical one of 0.75 eV. A zero can also be false where the real crystal has a lower symmetry."}, "notes": ["The calculation keeps the crystal's symmetry, so it could miss a gap that needs orbitals or charges to order, or atoms to pair."], "values": {"band_gap_eV": 0.0}, "structure": {"cell": {"a": 6.881, "c": 8.168}, "sites": [["Ba", "2a", 0, 0, 0], ["Pd", "4d", 0, 0.5, 0.25], ["Ge", "2b", 0, 0, 0.5], ["Se", "8i", 0.1981, 0.1981, 0.3234]], "relaxed_in": "r²SCAN+rVV10", "starting_structure": "a calculated one from the Alexandria database"}, "ground_state": {"method": "r²SCAN+rVV10", "program": "dft", "energy_above_hull_meV_per_atom": 118, "band_gap_eV": 0.0, "magnetic_order": "none"}, "notes_on_the_results": {"notes": ["The valence and conduction bands overlap, by at least 0.60 eV."]}, "run_times": {"this_property": ["HSE06 single point with band energies (8 atoms, 5×5×5 k-mesh, bands at 6 k-points): 40 s on 16 vCPUs (AMD EPYC).", "HSE06 single point (8 atoms, 5×5×5 k-mesh): 25 s on 16 vCPUs (AMD EPYC).", "Together these used 17 vCPU-minutes."]}}